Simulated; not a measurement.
{"formula": "KNd2NbO6", "space_group": "C2/m", "property": "orbital make-up of the electronic states", "method": {"name": "r²SCAN, with Löwdin's projections of the states", "program": "our DFT code", "known_error": "In our tests on 61 crystals, our DFT code and VASP agreed within 0.05 eV on a centre and 1 point on a share nine times in ten, but another choice of orbitals often changes a share by 10 to 60% of itself, and typically moves a centre by 0.1 eV, or by 0.3 for an early metal's d and 0.7 for a metal's p."}, "notes": ["Our DFT code projects the states on free atoms' orbitals, made orthogonal by Löwdin's method, and our own script averages over energy, so counts and shares are approximate.", "A shell's centre is the mean energy of the middle 80% of its filled states, over all its element's atoms, and its marks are the means around their 10% and 90% points. Its count includes its share of the bonds, so a formally empty shell has one too.", "What a shell has below the lowest energy that is counted, as in the 2s bands of N, O and F, is left out, so its count can be short.", "Energies are from the valence-band top, and states are counted down to −12 eV, or −17 for K 3p. A shell may have gaps between its marks, so its centre is a mean and needn't be a level. Weight in a distant band can pull a mark far out, and the centre too.", "The shares of the highest filled and the lowest empty state are means over any states that are degenerate with them. Those within 0.3 eV can differ, since a flatter band nearby can outweigh that state.", "The rest of the states lies in shells that aren't named, such as most elements' outer s, or in no orbital, as between the atoms. Most metals' empty p shells aren't projected on, so their neighbours' counts and shares take in part of that weight.", "The d shell of Nd is wide enough to take in part of the neighbours' states, so its weight in the filled states can be too high.", "The remaining notes are on the crystal's structure and ground state.", "Nd is calculated as trivalent, with its 4f electrons held in the core, so their moment and levels are left out. Its PAW file is pslibrary's, regenerated with an added f projector that was set by agreement with VASP.", "The gap in r²SCAN is usually too narrow, but the 4f levels that are left out, above all Pr's and Tb's, can really lie inside a wide gap, and make the real one narrower still."], "structure": {"cell": {"a": 12.594, "b": 5.717, "c": 8.751, "beta": 105.9}, "sites": [["K", "4i", 0.1151, 0, 0.4794], ["Nd", "4i", 0.1296, 0, 0.9293], ["Nd", "4i", 0.4111, 0, 0.7958], ["Nb", "4i", 0.3415, 0, 0.298], ["O", "4g", 0, 0.2507, 0], ["O", "4i", 0.325, 0, 0.5], ["O", "8j", 0.0483, 0.2676, 0.7071], ["O", "8j", 0.2359, 0.2331, 0.168]], "relaxed_in": "r²SCAN", "starting_structure": "a calculated one from the Materials Project"}, "values": {"filled_shells": {"K 3p": {"electrons_per_atom": 5.9, "centre_eV": -11.98, "lower_mark_eV": -12.3, "upper_mark_eV": -11.6}, "Nd 5d": {"electrons_per_atom": 1.2, "centre_eV": -2.27, "lower_mark_eV": -3.6, "upper_mark_eV": -0.8}, "Nb 4d": {"electrons_per_atom": 2.6, "centre_eV": -3.32, "lower_mark_eV": -3.7, "upper_mark_eV": -2.4}, "O 2p": {"electrons_per_atom": 4.9, "centre_eV": -1.78, "lower_mark_eV": -3.4, "upper_mark_eV": -0.4}}, "shares_within_0.3_eV_of_the_valence_band_top_percent": {"O 2p": 95, "Nd 5d": 2, "the rest": 3}, "shares_within_0.3_eV_of_the_conduction_band_bottom_percent": {"Nb 4d": 42, "Nd 5d": 33, "O 2p": 17, "the rest": 7}, "shares_of_the_highest_filled_state_percent": {"O 2p": 98, "the rest": 1}, "shares_of_the_lowest_empty_state_percent": {"Nd 5d": 56, "Nb 4d": 21, "O 2p": 15, "the rest": 7}}, "ground_state": {"method": "r²SCAN", "program": "our DFT code", "energy_above_hull_meV_per_atom": 0, "magnetic_order_without_4f_moments": "none"}, "notes_on_the_results": {"notes": ["The highest energy at which K 3p holds most of the states is −11.58 eV, and the next band begins 7.60 eV above that."]}, "run_times": {"this_property": ["Our DFT code, r²SCAN single point with density of states (20 atoms, 75 k-points, 847-point k-mesh for the density of states): 43 s on 16 vCPUs (AMD EPYC)."]}}